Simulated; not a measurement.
{"formula": "Te2BrCl", "space_group": "C2/m", "property": "spin–orbit splittings at the band edges", "method": {"name": "r²SCAN with spin–orbit coupling", "program": "dft", "known_error": "In our tests on 11 semiconductors with no atom heavier than tellurium, r²SCAN's split-off energies were typically 5% under the measured ones (in Carrier and Wei, arXiv:cond-mat/0403409), while its gaps are usually too narrow, and its spin splittings have had only one test against measurement (Sakano et al., arXiv:1205.3005)."}, "notes": ["The bands, and so the gap, were made self-consistent with spin–orbit coupling, with no atom moved.", "The crystal has an inversion, which with time reversal keeps every level twofold, so no band's spins are split.", "Coordinates of k are in the reciprocal axes of the conventional cell."], "caution": "The crystal's structure or ground state is in some doubt; see the notes after the results.", "structure": {"cell": {"a": 14.374, "b": 4.089, "c": 10.879, "beta": 127.8}, "sites": [["Te", "4i", 0.0759, 0, 0.3449], ["Te", "4i", 0.3028, 0, 0.6976], ["Br", "4i", 0.3464, 0, 0.3068], ["Cl", "4i", 0.0923, 0, 0.9286]], "relaxed_in": "r²SCAN+rVV10", "starting_structure": "a calculated one, made by putting other elements into a structure from the Materials Project or the Crystallography Open Database and relaxing it with the learned potential PET-OMat"}, "values": {"r²SCAN_gap_without_the_coupling_eV": 0.98, "r²SCAN_gap_with_the_coupling_eV": 0.9, "valence_top_at": "zone-boundary point k = (0, 0, 0.5)", "conduction_bottom_at": "near k = (1, 0, −0.25)", "valence_spin_splitting_meV": 0, "valence_spin_splitting_coefficient_α_eV_Å": 0, "conduction_spin_splitting_meV": 0, "conduction_spin_splitting_coefficient_α_eV_Å": 0}, "ground_state": {"method": "r²SCAN+rVV10", "program": "dft", "energy_above_hull_meV_per_atom": 22, "magnetic_order": "none"}, "notes_on_the_results": {"notes": ["Without the coupling, neither edge is a threefold level that lies clear of the other bands, so no split-off energy is given.", "The remaining notes are on the crystal's structure and ground state.", "The crystal's relaxation moved far from the starting structure.", "At its size, the gap in r²SCAN+rVV10 is typically 20 to 40% too narrow, by our tests, and can be under half the real one."]}, "run_times": {"this_property": ["r²SCAN single point, 2 runs (8 atoms): 6 s (40 k-points) and 10 s (180 k-points) on 4 vCPUs.", "r²SCAN single point with band energies, 3 runs (8 atoms, 40 k-points): from 11 s (bands at 11 k-points) to 29 s (bands at 87 k-points) on 4 vCPUs (Intel Xeon), summing to 54 s.", "r²SCAN+SOC single point with band energies (8 atoms, 40 k-points, with a search for the band edges over many further k-points): 35 s on 16 vCPUs (Intel Xeon).", "Together these used 14 vCPU-minutes."]}}